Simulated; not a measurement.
{"film": "amorphous Ga–Zn oxide (Ga:Zn = 1:5)", "defect": "one added F", "series": "Added F atoms in amorphous Ga–Zn oxide (Ga:Zn = 1:5), from site to site", "method": "Plane-wave PAW DFT in our DFT code, at the one k-point (¼, ¼, ¼) and at the film's own fixed lattice. r²SCAN found the structures, with the middle of a smooth cutoff at 330 eV in the searches and then at 540 eV. HSE06, DD-PBE0 and HISS are single points at those structures, at 510 eV. DD-PBE0 has 1/ε∞ = 0.288 of exact exchange, by the film's calculated ε∞, and HISS is a double range-separated hybrid. An even number of electrons was relaxed without spin, and then tested for a lower magnetic state in r²SCAN, but not in the hybrids. \"HSE06, relaxed\" is no single point, but has each structure converged again in HSE06. At each charge DFT relaxed starting structures about the site. Where a first round of those gave a form of the wanted sort, with an even number of electrons, a learned potential proposed more. The lowest form of that sort was taken, which needn't be the lowest in the cell. Where hops were searched, it then settled, step by step, into any lower minimum that it reaches with its charge kept, either over less than 0.2 eV or, if that minimum is no hop away, by a way no higher than its lowest hop. The film wasn't annealed about it. Only the ion F⁻ was searched, between the film's atoms or in the place of an O that it pushes out. The first starts lay within about 3.5 Å of the chosen O, and were followed wherever they relaxed to. A formation energy has the Fermi level at the same method's conduction edge, counts F from ½F₂ at rest, and has Kumagai and Oba's correction for a charge's images. The edges are from a 2×2×2 mesh through Γ. Electrons that spread over more than a quarter of the atoms are the band's, and give no value. Atoms' charges and spins, lengths and harmonic wavenumbers are r²SCAN's, the last with all but the defect's own atoms held. A free energy adds the ideal gases, those atoms' modes and an O₂'s spin states, less the chosen O's three modes for each O of the film that those atoms include or replace, and no other change in the film's vibrations or edges. To see whether the glass itself had relaxed, each of r²SCAN's forms was undone and relaxed, which can miss a gain. A form one hop away wasn't, and may include one. It's the end of a hop that was recorded, and others may end lower. In, Ga and Zn count as bonded to O, F or N within 2.65, 2.35 and 2.5 Å, and to Cl within 0.35 more. Two anions are bonded within 2.1 Å, or 2.3 with Cl. A metal's count of O leaves out an added O₂. Its bond to O is broken or made if it passes that length by 0.15 Å on both sides. Coordinates are in Å from the middle of the defect's anions, or from the O that has most of a lone hole, as are a form's distances to the chosen site and to other forms. The film's change leaves out any atom that is added or taken out, with its bonds.", "film's_making": "The film is modelled by 7 cubic, periodic and stoichiometric cells of 150 atoms, with no surface and no hydrogen of their own. A learned potential cooled each from a melt, at 30 K/ps from 1,900 to 700 K, at no pressure. Most compositions were cooled more slowly, but those like this one then tend to crystallise. 1 more of this film's cells was dropped for beginning to crystallise. r²SCAN relaxed the cells to zero pressure, though a cube keeps a shear stress of about 1 GPa, and aged them: it put a vacancy (neutral, and +2) or a proton at each O, or a hydride beside each metal atom, relaxed, undid that and relaxed again, and kept any form that was over 0.04 eV lower with no O–O or metal–metal bond. A wider search can still find lower ones. A sputtered or ALD film isn't made so, and its structure may differ.", "known_errors": "At 30 sites of ten such defects in three compositions, r²SCAN's search was repeated with up to twice the starts and other random shakes. Of their 55 forms, 51 kept their energy within 0.05 eV. The other four differed by 0.3 to 0.5 eV (20 to 35% of r²SCAN's mean gap), two each way, so a search can miss a lower form. In cells four times as large, relaxed again in r²SCAN at the lower cutoff and with no new search, 55 formation energies moved by 0.13 eV, and 39 levels by 0.12 (root mean squares; both about 9% of that gap). Those of charged added O, of two holes and of two trapped electrons moved by up to 0.5. At the same structures, 16 r²SCAN levels differed in VASP by 0.04 eV, and 47 formation energies by 0.08 (root mean squares; 3 and 6% of that gap).", "lab_check": "No energy or level of this defect in an amorphous film was compared with a measurement, so those and their trends with composition are unchecked. In crystals, the enthalpies of making ZnF₂ and GaF₃ from their metals' oxides and F₂, with O₂ given off, were compared with measured ones, at 298 K and with r²SCAN's harmonic modes. HSE06's were 2.5% off (0.05 eV for each F; a root mean square), within our bar of 0.2 eV, r²SCAN's and DD-PBE0's 3%, and HISS's 6%. HSE06's gap of amorphous InGaZnO₄ is 21% under measured ones, and DD-PBE0's and HISS's are 8 to 9% over.", "cell": {"atoms": "Ga12 Zn60 O78", "side_Å": 12.29, "film's_density_g/cm³": 5.27}, "site": "cell 7, site 147, an O that was chosen at random, apart from its cell's others", "cell's_gap_eV": {"r²SCAN": 1.29, "HSE06": 2.47, "DD-PBE0": 3.54, "HISS": 3.37, "HSE06, relaxed": 2.52}, "calculated_static_permittivity_in_the_correction": 11.1, "charges": [{"charge": "−1", "starting_structures": "54", "it_is": "a fluoride ion", "its_anions": [{"atom": "F", "its_metals_(and_how_many_O_each_has)": "Zn at 1.98 Å (3 O), Zn at 2.08 Å (3 O)", "Bader_charge_e": -0.8}], "from_the_chosen_site_Å": 4.48, "film's_change": {"furthest_move": "O by 1.50 Å", "move_over_0.5_Å": "3 O", "bonds_broken": "1 Zn–O", "bonds_made": "3 Zn–O"}, "atoms_within_3.5_Å_xyz": "F 0.00 0.00 0.00; Zn 1.34 0.04 -1.46; Zn -1.44 0.88 -1.21; O 0.01 1.21 -2.33; Zn 0.49 0.90 2.45; O 0.47 -2.17 1.50; Zn -1.26 -1.44 1.88; O -1.46 0.43 2.32; Zn 0.01 -3.06 -0.18; Zn 2.33 -1.51 1.33; O -1.78 2.54 -0.06; O 2.31 0.31 2.05; O 2.60 1.45 -1.13; Zn 2.48 1.83 0.79; Zn -2.72 1.29 1.15; O -3.23 0.29 -0.65; O -0.83 -2.60 -1.91; O 0.82 2.72 1.82; O -2.48 -2.20 0.64", "its_own_atoms'_wavenumbers_cm⁻¹": [378, 276, 120], "formation_energy_eV": {"r²SCAN": -3.01, "HSE06": -3.08, "DD-PBE0": -3.62, "HISS": -3.85, "HSE06, relaxed": -3.09}, "of_which_the_images'_correction_in_r²SCAN_eV": 0.12, "to_add_for_a_free_energy_eV": {"against": "1 bar of F₂", "100 °C": 0.31}}], "note_on_the_runs": "A run of rough relaxations has up to four, with the time of all and the steps of the longest.", "run_times": ["rough r²SCAN relaxations of a search, in our DFT code, 16 runs (150 to 151 atoms): 63 to 1,213 s each on 4 vCPUs (AMD EPYC, Intel Xeon).", "relaxations with a learned potential, and not DFT (151 atoms): 5 s on one shared H100.", "r²SCAN relaxation and single point, in our DFT code (151 atoms): 140 s on 8 vCPUs (AMD EPYC).", "single points in HSE06, DD-PBE0, HISS, with the search for lower states, in our DFT code (151 atoms): 40 s on one H100.", "HSE06 relaxation and single point, in our DFT code (151 atoms): 20 s on one H100.", "r²SCAN force constants by finite differences, in our DFT code, 2 runs (150 to 151 atoms): 138 to 197 s each on 8 vCPUs (AMD EPYC, Intel Xeon).", "the molecule F₂ in each method, with its modes, in our DFT code (2 atoms): 238 s on 8 vCPUs (AMD EPYC 9755).", "rough r²SCAN relaxations of a search, in our DFT code (150 atoms): 8 s on one H200.", "r²SCAN relaxation and single point, in our DFT code (150 atoms): 10 s on one H200.", "single points in HSE06, DD-PBE0, HISS, with the search for lower states, in our DFT code (150 atoms): 32 s on one H200.", "HSE06 relaxation and single point, in our DFT code (150 atoms): 17 s on one H200.", "single points in r²SCAN, HSE06, DD-PBE0, HISS, with the search for lower states, in our DFT code (150 atoms): 103 s on one H200.", "single points in HSE06, with the search for lower states, in our DFT code (150 atoms): 28 s on one H200."]}